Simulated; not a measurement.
{"property": "XPS core-level shifts at a defect", "host": "α-quartz SiO₂", "formula": "SiO2", "space_group": "P3_221", "defect": "S on a site of O next to a vacancy of O", "symbol": "S_O–v_O(0)", "charge": 0, "series": ["Core-level shifts of S in α-quartz SiO₂", "Core-level shifts of the host's atoms around a guest on a site of O next to a vacancy of O in α-quartz SiO₂"], "method": "Every value is calculated by DFT, and not measured, in the plane-wave PAW program VASP 6.6.1. The cell has 144 sites, on a lattice from r²SCAN in our DFT code, with one mean-value k-point, a cutoff of 410 eV and the PAW files O, S_GW and Si_GW. The start is the lowest state of this charge in an earlier search of many sites, shapes and spins, in r²SCAN and HSE06. Its relaxation is in the meta-GGA r²SCAN, as a closed shell. That state's bonds, charges and core levels are used to choose at most three atoms, within 5.5 Å of the defect. On that structure, r²SCAN, the screened hybrid HSE06 and the GGA PBEsol give each one's binding energy as the difference of two total energies (ΔSCF), without and with a whole core hole. Its electron leaves the cell, the valence electrons relax, and the atoms and the other core electrons are held. The hole has no spin, and there is no spin–orbit coupling. Such an energy holds a constant of the PAW file, so only its shift is given, from a reference in the same supercell. Our own code aligns each cell with the perfect one by its far atoms' core levels, and takes out the potential of a charged defect's images, as Kumagai and Oba's point charges (Phys. Rev. B 89, 195205) in the crystal's calculated static permittivity. Bader charges are from critic2, with the smooth valence density summed in the whole density's basins, so they can differ from all-electron ones. The warm-ups start from neutral atoms' density, which in a charged cell draws a harmless warning from VASP's mixer (BRMIX).", "definitions": "A positive shift is to a higher binding energy. It's that between two peaks of one sample, with one Fermi level, in the limit of few defects. A defect that moves the Fermi level also moves all the peaks together, which isn't counted. A charged defect's own potential is counted, with no screening by free carriers or by a nearby defect of the other sign. The initial-state part is from the Kohn–Sham core level in the ground state, and the screening part is the rest, which is negative where the electrons screen the hole better than at the reference. The final state is the one that an SCF with a closed shell reached, and there are no satellites, widths or intensities. Few atoms lie beside a dilute defect, so a shift doesn't show that its peak could be seen. A small v is a vacancy.", "lab_check": "This method missed its lab check, whose mark was a mean miss of 25%. On 36 shifts of a host's atom with one or two known bonds changed, r²SCAN's mean miss was 0.63 eV, or 56% of the measured shifts' mean size (59% in HSE06 and 52% in PBEsol). Of the 34 that were measured at 0.3 eV or more, it gave 33 the right sign and 1 almost no shift, but it gave the smaller shift of Si–H in silicon the wrong sign. All are lines of O, C, Si, Ge or As, so no metal's line was checked, and none was measured at a lone defect in a bulk crystal. They are of the same bond at a surface, at an interface or in a film, where its strain, screening and charge differ. Our shift was too large in 13 of the 14 where our defect was charged (mostly O–H), and too small in 15 of the 22 where it was neutral. On 6 shifts between two forms of a guest, mostly in heavily doped or implanted samples, r²SCAN's mean miss was 2.55 eV (89%), with every sign right. Most of that miss is from two shifts in SiO₂ between forms of opposite charge, which it made about 2.5 times too large.", "known_error": "In our tests in r²SCAN, a cell about twice as large moved 35 shifts at 16 charged defects by a mean 0.02 eV (1.5% of their mean size) and at most 0.08, and 12 shifts at 6 neutral ones by a mean 0.04 eV (6%) and at most 0.15, at a deep defect in silicon. A cutoff of 600 eV with harder PAW files for the light elements moved 20 shifts by a mean 0.01 eV (0.7%). Like atoms' core levels in the perfect cells differ by up to 0.04 eV, and mostly by under 0.01, so a shift of under 0.1 eV means little. Searching 61 defects again, with three times the random moves, found a lower state at 7 of their 183 stable charges (4%).", "notes": ["In our tests on a few gas molecules, the frozen core of this PAW file for S made S 2p shifts about 6% larger than all-electron ΔSCF's in PySCF.", "In our tests on a few gas molecules, the frozen core of this PAW file for Si made Si 2p shifts about 10% larger than all-electron ΔSCF's in PySCF with bonds to F or Cl, and about 20% with bonds to O."], "lines": [{"line": "S 2p", "atom": "S1", "which": "the defect's own S", "neighbours_in_r²SCAN": "2 Si at 2.09 to 2.10 Å", "Bader_charge_in_r²SCAN_e": -1.38, "against": "the line of S_O(0) in the same crystal", "shift_eV": {"r²SCAN": -0.14, "HSE06": -0.14, "PBEsol": -0.14}, "agreement_between_methods": "The three methods agree on the sign. They span 0.00 eV, or 0% of their mean size.", "parts_in_r²SCAN_eV": {"initial_state": 0.02, "screening": -0.16}, "alignment_and_images_included_in_r²SCAN_eV": -0.03, "reference_sites_in_r²SCAN": [{"neighbours": "2 Si at 2.07 to 2.08 Å", "Bader_charge_e": -1.39}]}, {"line": "Si 2p", "atom": "Si2", "which": "the Si whose bonds the defect changes most, or one of several such, which is on or near a site of its own, 1.3 Å from the nearest part of the defect", "neighbours_in_r²SCAN": "2 O at 1.62 to 1.63 Å, 1 S at 2.09 Å and 1 Si at 2.39 Å", "Bader_charge_in_r²SCAN_e": 2.31, "against": "the line of Si in the perfect crystal", "shift_eV": {"r²SCAN": -1.07, "HSE06": -1.0, "PBEsol": -0.96}, "agreement_between_methods": "The three methods agree on the sign. They span 0.11 eV, or 11% of their mean size.", "parts_in_r²SCAN_eV": {"initial_state": -0.25, "screening": -0.82}, "alignment_and_images_included_in_r²SCAN_eV": 0.04, "reference_sites_in_r²SCAN": [{"neighbours": "4 O at 1.61 to 1.62 Å", "Bader_charge_e": 3.23}]}, {"line": "O 1s", "atom": "O16", "which": "of the O at and around the defect, the one with the largest initial-state shift, which is on or near a site of its own, 3.2 Å from the nearest part of the defect", "neighbours_in_r²SCAN": "2 Si at 1.61 to 1.62 Å", "Bader_charge_in_r²SCAN_e": -1.61, "against": "the line of O in the perfect crystal", "shift_eV": {"r²SCAN": 0.02, "HSE06": 0.03, "PBEsol": 0.02}, "agreement_between_methods": "The three methods agree that it's within 0.1 eV of zero. They span 0.01 eV.", "parts_in_r²SCAN_eV": {"initial_state": 0.18, "screening": -0.16}, "alignment_and_images_included_in_r²SCAN_eV": 0.04, "reference_sites_in_r²SCAN": [{"neighbours": "2 Si at 1.61 to 1.62 Å", "Bader_charge_e": -1.62}]}], "structure_in_r²SCAN": {"shape": "One S lies 0.71 Å from a 2-fold site of O, with 2 Si at 2.09 to 2.10 Å. A 2-fold site of O is empty, 2.36 Å from the S. Of the host's other atoms, these have drawn together: Si–Si from 3.06 to 2.39 Å.", "largest_force_eV_per_Å": 0.03, "triplet_above_the_closed_shell_at_this_structure_and_k_point_eV": 5.4, "nearest_and_most_shifted_atoms": {"columns": "atom, x, y and z (Å from the defect's middle), Bader charge (e), and initial-state shift (eV; O 1s, S 2p and Si 2p) from its own site in the perfect crystal, or for one of the defect's own atoms from its reference", "rows": ["S1 1.014 0.227 -0.559 -1.38 +0.02", "Si2 -0.766 1.039 0.189 +2.31 -0.25", "Si3 -1.839 -0.592 1.570 +2.46 -0.20", "Si4 2.044 1.409 -1.959 +3.11 +0.15", "O5 -2.692 -1.742 0.814 -1.62 +0.03", "O6 -0.839 -1.327 2.638 -1.62 +0.10", "O7 -1.604 1.609 -1.085 -1.62 +0.03", "O8 -0.508 2.303 1.177 -1.62 +0.02", "O9 -2.914 0.303 2.397 -1.61 -0.04", "O10 3.489 1.686 -1.282 -1.62 +0.09", "O11 2.201 0.478 -3.279 -1.61 +0.03", "O12 0.954 -2.724 -1.215 -1.62 -0.02", "O13 2.113 -2.082 1.122 -1.62 +0.01", "O14 3.926 -0.225 0.566 -1.62 +0.00", "O15 2.062 0.235 2.429 -1.62 -0.09", "O16 1.355 2.793 -2.417 -1.61 +0.18", "O17 -1.518 -3.451 -0.803 -1.61 -0.10", "Si18 -0.432 -2.717 3.371 +3.23 +0.11"]}, "references": {"S_O(0)": "One S lies 0.62 Å from a 2-fold site of O, with 2 Si at 2.07 to 2.08 Å."}, "primitive_cell_Å": ["4.9192 0.0000 0.0000", "-2.4596 4.2602 0.0000", "0.0000 0.0000 5.4160"], "supercell_matrix": [[-2, 1, 0], [-2, -3, 0], [2, 1, 2]], "nearest_image_Å": 13}, "run_times": ["r²SCAN relaxation in VASP, with core levels and a triplet's single point, 2 runs (143 to 144 atoms): 904 to 1,384 s each on 16 vCPUs (AMD EPYC).", "r²SCAN relaxation of the perfect cell in VASP, with core levels and Bader charges (144 atoms): 271 s on 16 vCPUs (Intel Xeon).", "r²SCAN single point in VASP, and its Bader charges in critic2, 3 runs (143 to 144 atoms): 183 to 257 s each on 16 vCPUs (AMD EPYC).", "r²SCAN single points without a core hole and with each, in VASP, from a semilocal warm-up, 4 runs (143 to 144 atoms): 248 to 553 s each on 16 vCPUs (AMD EPYC, Intel Xeon).", "HSE06 single point without a core hole, in VASP, from a semilocal warm-up, 3 runs (143 to 144 atoms): 608 to 1,467 s each on 16 vCPUs (AMD EPYC).", "HSE06 single point with a core hole, in VASP, from a semilocal warm-up, 6 runs (143 to 144 atoms): 463 to 1,044 s each on 16 vCPUs (AMD EPYC, Intel Xeon).", "PBEsol single points without a core hole and with each, in VASP, from a semilocal warm-up, 4 runs (143 to 144 atoms): 152 to 243 s each on 16 vCPUs (AMD EPYC).", "PBEsol single point without a core hole, in VASP, from a semilocal warm-up (144 atoms): 74 s on 16 vCPUs (Intel Xeon)."]}